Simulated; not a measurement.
{"formula": "ScNbRu2", "space_group": "Pmma", "property": "Bader charges", "method": {"name": "r²SCAN, with Bader's analysis of the density", "program": "our DFT code", "known_error": "In our tests on over 100 crystals, our DFT code's and VASP's mean charges of an element differed by 0.01 e in the median, and by about 0.3 e at most, in perchlorates, where our DFT code's match a calculation with all the electrons."}, "notes": ["Sites are numbered by element in the order of the structure's list, and are given only where an element's atoms differ by 0.05 e or more.", "A Bader charge is not an oxidation state: in a salt it's usually smaller, and in an alloy it also counts how the atoms share the space.", "Our own script averages the atoms' charges, and gives any maximum of the density on a bond between two like atoms of a non-metal or metalloid to those atoms.", "Electrons between the atoms, as in an electride, count as an atom's unless the density has a maximum there."], "structure": {"cell": {"a": 4.524, "b": 3.169, "c": 8.964}, "sites": [["Sc", "2e", 0.25, 0, 0.1223], ["Nb", "2e", 0.25, 0, 0.6289], ["Ru", "2f", 0.25, 0.5, 0.3837], ["Ru", "2f", 0.25, 0.5, 0.8631]], "relaxed_in": "r²SCAN", "starting_structure": "a calculated one from the Alexandria database"}, "values": {"mean_charges_e": {"Sc": 1.52, "Nb": 1.21, "Ru": -1.37}, "charges_of_unlike_sites_e": {"Ru1": -1.22, "Ru2": -1.52}, "mean_basin_volumes_Å3": {"Sc": 9.9, "Nb": 13.2, "Ru": 20.6}}, "ground_state": {"method": "r²SCAN", "program": "our DFT code", "energy_above_hull_meV_per_atom": 25, "magnetic_order": "none"}, "notes_on_the_results": {"notes": ["The remaining notes are on the crystal's structure and ground state.", "The crystal lies 25 meV per atom above another structure of this formula, one from the Materials Project in space group Fm-3m."]}, "run_times": {"this_property": ["Our DFT code, r²SCAN single point with Bader charges (8 atoms, 704 k-points): 73 s on 4 vCPUs (Intel Xeon)."]}}